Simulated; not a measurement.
{"formula": "LiAlCr4S8", "space_group": "F-43m", "property": "magnetocrystalline anisotropy and orbital moments", "method": {"name": "r²SCAN with spin–orbit coupling, in the projected form, by second variation, without the spins' canting", "program": "dft", "known_error": "On insulators with first-row d³ or high-spin d⁵ ions in our tests, it missed the measured anisotropy by up to 0.35 meV per magnetic atom. On eight of those in the DFT code, second variation missed by up to 0.13 meV, which was half of that crystal's measured value, and gave the wrong sign for one with a tiny anisotropy. r²SCAN has no unique form for spins that can tilt. On 60 random magnets with small cells, in the DFT code but with older PAW data and coarser k-meshes, the spin–orbit part in its multicollinear form, which we trust less, differed from the projected form's by a median of 21%, and had the other sign for 6."}, "notes": ["In the calculated order, spins are parallel out to 3.44 Å, and opposed in 2/3 of the Cr–Cr pairs at 3.64 Å. The real crystal's pattern can be another.", "The anisotropy is for 0 K, and includes the dipolar energy. We haven't tested the orbital moments against measurements.", "An element's sites are numbered as they come in the structure.", "The remaining notes are on the crystal's structure and ground state.", "r²SCAN can choose the wrong magnetic order, or give one to a crystal that really has none."], "caution": "Some of these results are doubtful; see the notes after them.", "values": {"anisotropy_constant_MJ_per_m3": -0.052, "anisotropy_energy_meV_per_magnetic_atom": -0.02, "easy_plane_at_right_angles_to": "c", "direction_is_clear_of_the_known_error": false, "orbital_moments_μB": {"spins along c": {"Cr": -0.016}, "spins along a": {"Cr": -0.016}}}, "structure": {"cell": {"a": 10.015}, "sites": [["Li", "4a", 0, 0, 0], ["Al", "4c", 0.25, 0.25, 0.25], ["Cr", "16e", 0.6285, 0.6285, 0.6285], ["S", "16e", 0.3818, 0.3818, 0.3818], ["S", "16e", 0.8638, 0.8638, 0.8638]], "relaxed_in": "r²SCAN", "starting_structure": "a calculated one, made by putting other elements into a structure from the Materials Project or the Crystallography Open Database and relaxing it with the learned potential PET-OMat"}, "ground_state": {"method": "r²SCAN", "program": "dft", "energy_above_hull_meV_per_atom": 0, "magnetic_order": "antiferromagnetic"}, "notes_on_the_results": {"notes": ["Spin–orbit coupling is added to the collinear state by second variation. In r²SCAN the spin moments within atomic spheres are Cr ±2.73, S2 ±0.09 μB. Without spin–orbit coupling, and on a rough k-mesh, the gap is about 1.9 eV.", "The spins come out lying in the plane at right angles to c. Along c they cost 0.0204 meV per magnetic atom more, so K = −0.052 MJ/m³. K is less than semilocal functionals usually miss by in an insulator, so which direction is easier isn't settled. The order has less symmetry than the crystal, and this is for the domain whose spins are reversed by the shortest step along [011] and kept by that along [110].", "In meV per magnetic atom, the energy along a less that along c is made of +0.0077 from spin–orbit coupling in second variation and −0.0281 from the dipolar fields between the atoms (without a sample's shape). Half the change in each element's spin–orbit energy is Li +0.0000, Al +0.0000, Cr +0.0084, S −0.0007. That splits what two elements cause together equally between them, and would add up to the first part if second order were exact.", "Orbital moments are means over a site's atoms, projected on orthogonalised (Löwdin) atomic orbitals, in second variation, and positive where parallel to the atom's spin.", "The dipolar part is summed over the spin density of the run without spin–orbit coupling. It leaves out each atom's field on itself, taking an atom to be all the points that lie nearest to it. With touching spheres as the atoms, it would be −0.0282 meV per magnetic atom, in place of −0.0281.", "In its projected form, r²SCAN sees the spin density only along the direction that is being tested, so a tilt of the spins away from that direction has no exchange field. Symmetry lets the spins cant when they lie along some of these directions. The projected form leaves out the energy of that canting, which can exceed the whole anisotropy, and reverse its sign. Second variation in the multicollinear form, which includes canting but can also give an ion a false anisotropy, above all one of spin ½, would make the whole energy along a less that along c −0.0218 meV per magnetic atom, in place of −0.0204.", "The finest k-mesh has 256 points, with a smearing of 0.05 eV. The directions are compared by their free energies at that smearing. The PAW data and the cutoff, of 528 eV, are the defaults of the DFT code.", "The remaining notes are on the crystal's structure and ground state.", "Without a U, the gap in r²SCAN of a compound with moments on an open d shell can be several times too narrow."]}, "run_times": {"this_property": ["r²SCAN single point (28 atoms, 32 k-points, spin-polarised): 11 s on 8 vCPUs (Intel Xeon).", "NumPy and SciPy, dipolar sum over the spin density: 13 s on 8 vCPUs (Intel Xeon).", "r²SCAN single point with force-theorem magnetic anisotropy, continued from the converged state, 3 runs (28 atoms, 32 k-points, spin-polarised): from 49 s to 3.3 min (256-point k-mesh for the non-self-consistent bands) on 8 vCPUs (Intel Xeon), summing to 6.9 min.", "Together these used 58 vCPU-minutes."]}}